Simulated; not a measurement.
{"formula": "GeV3O9", "space_group": "Cc", "property": "relaxed structure and formation energy", "method": {"name": "r²SCAN+U (U = 1 eV on V)", "program": "dft", "known_error": "On oxides and halides with a U in our tests, it missed measured formation enthalpies by 0.03 eV per atom and volumes by 1% on average. Its competing phases and elements may have used any of our builds. Put on one zero, their energies agreed within 0.13 meV per atom in nine of ten, but about one magnetic run in fifty ended in another state."}, "notes": ["A learned potential took the relaxation's first steps, and DFT finished it. No distortion of lower symmetry was looked for, except any that an order of spins or orbitals brings, so the crystal may be unstable against one.", "The hull is built from a list of measured and predicted phases of these elements, in the same method. Most of those were relaxed by a learned potential and then loosely by DFT, which in a few left the potential's cell as it was.", "The energies of the metals with a U, and of O₂, F₂ and Cl₂, each have a shift that is fitted to measured formation enthalpies.", "A label such as V1 counts that element's sites, in the structure's order.", "The formation energy is relative to diamond Ge, V's fitted energy and O₂'s fitted energy.", "Our list of phases has no other structure of this formula, so none was compared.", "In our tests on six oxides and oxyhalides of Ti or V with one d electron, the gap in r²SCAN with a U was 0.1 to 0.7 eV too narrow in three, but about 0.8 too wide in the three whose measured gaps are only 0.1 to 0.2 eV.", "r²SCAN+U can choose the wrong magnetic order, or give one to a crystal that really has none.", "A U can give moments to a compound with one d electron that really has none, as it does the metal SrVO₃, and VO₂, whose ions really pair."], "caution": "Some of these results are doubtful; see the notes after them.", "values": {"formation_energy_eV_per_atom": -2.193, "energy_above_hull_meV_per_atom": 56, "band_gap_eV": 0.79, "gap_is_direct": false, "least_direct_gap_eV": 0.89, "density_g_per_cm3": 3.24, "volume_Å3_per_atom": 14.56, "magnetic_order": "ferromagnetic", "kind_of_order_is_decided_in_this_method": false, "net_moment_μB_per_formula_unit": 1.0, "dimensions_of_bonding": 3, "is_polar": true, "nearest_neighbours_Å": {"V–O": 1.68, "Ge–O": 1.86}, "neighbours": {"Ge": "6 O at 1.86 to 1.91 Å [GeO₆ octahedron]", "V1": "4 O at 1.70 to 1.84 Å [VO₄ tetrahedron, angles 97 to 118°]", "V2 and V3": "4 O at 1.68 to 1.78 Å [VO₄ tetrahedron, angles 105 to 112°]", "O1, O2, O3, O7, O8 and O9": "1 V at 1.68 to 1.71 Å and 1 Ge at 1.86 to 1.91 Å (V–O–Ge 135 to 151°)", "O4 and O5": "2 V at 1.70 to 1.84 Å (154 to 178° apart)", "O6": "2 V at 1.74 and 1.78 Å (150° apart)"}, "shortest_distances_of_other_pairs_Å": {"Ge–V": 3.31, "V–V": 3.4}, "lowest_mixture_of_other_formulas": [{"formula": "V2O5", "space_group": "P4/n", "share_of_atoms": 0.471, "formation_energy_eV_per_atom": -2.296, "structure_is_from": "our own calculations"}, {"formula": "Ge2VO6", "space_group": "P4_2/mnm", "share_of_atoms": 0.346, "formation_energy_eV_per_atom": -2.104, "structure_is_from": "our own calculations"}, {"formula": "V6O13", "space_group": "Cm", "share_of_atoms": 0.183, "formation_energy_eV_per_atom": -2.406, "structure_is_from": "the Materials Project"}], "energy_above_that_mixture_meV_per_atom": 56}, "structure": {"cell": {"a": 13.851, "b": 6.866, "c": 9.884, "beta": 126.35}, "sites": [["Ge", "4a", 0, 0.2456, 0], ["V", "4a", 0.1199, 0.4023, 0.8116], ["V", "4a", 0.2525, 0.0196, 0.7529], ["V", "4a", 0.3738, 0.3994, 0.6811], ["O", "4a", 0.0108, 0.3586, 0.8379], ["O", "4a", 0.0848, 0.4554, 0.1475], ["O", "4a", 0.144, 0.1157, 0.0877], ["O", "4a", 0.188, 0.1707, 0.8139], ["O", "4a", 0.2508, 0.499, 0.504], ["O", "4a", 0.3257, 0.1645, 0.6955], ["O", "4a", 0.3542, 0.1287, 0.4131], ["O", "4a", 0.4156, 0.4678, 0.3511], ["O", "4a", 0.4866, 0.3719, 0.661]], "relaxed_in": "r²SCAN+U (U = 1 eV on V)", "before_relaxation": {"source": "a calculated one from the Alexandria database", "space_group": "Cc", "cell": {"a": 14.195, "b": 6.984, "c": 10.113, "beta": 126.37}, "sites": [["Ge", "4a", 0, 0.2443, 0], ["V", "4a", 0.1189, 0.4032, 0.811], ["V", "4a", 0.2532, 0.0205, 0.7536], ["V", "4a", 0.3727, 0.3986, 0.6796], ["O", "4a", 0.013, 0.355, 0.8422], ["O", "4a", 0.0831, 0.4511, 0.1477], ["O", "4a", 0.1423, 0.1113, 0.0896], ["O", "4a", 0.1928, 0.1738, 0.8181], ["O", "4a", 0.2506, 0.4985, 0.5059], ["O", "4a", 0.3262, 0.1639, 0.6949], ["O", "4a", 0.355, 0.1295, 0.4109], ["O", "4a", 0.4173, 0.4692, 0.3506], ["O", "4a", 0.4835, 0.3736, 0.6565]]}}, "notes_on_the_results": {"notes": ["Through its 6 O, Ge shares corners with 6 V. Through its 4 O, each V shares corners with 2 Ge and 2 V (V–O–V 150 to 178°).", "The V₂O₅ in the mixture lies 11 meV per atom below a measured form, which is in space group Pmmn (COD 2020756).", "The magnetic order is undecided, since the lowest states are too close to rank with confidence.", "Occupations of the d shells' natural orbitals, out of 1 for each spin, with U = 1 eV on V: V1, majority 0.83, 0.33, 0.31, 0.28, 0.25 and minority 0.30, 0.28, 0.24, 0.23, 0.15; V2, majority 0.38, 0.35, 0.33, 0.32, 0.29 and minority 0.35, 0.33, 0.31, 0.28, 0.26; V3, majority 0.43, 0.35, 0.33, 0.31, 0.30 and minority 0.34, 0.32, 0.30, 0.28, 0.24.", "The electrons with a U may settle in several states, and this is the lowest that a search found in this cell.", "The band gap is indirect, from the zone-boundary point k = (0.5, 0.5, 0) to the zone-boundary point k = (1, 0, 0). Both edges of the gap belong to the majority spin. The least direct gap within one spin lies at the zone-boundary point k = (1, 0, 0). Here k is in the reciprocal axes of the conventional cell."]}, "run_times": {"relaxation_and_ground_state": ["The learned potential PET-OMat, first guess at the structure, which DFT may not use (26 atoms): 13 s on 4 vCPUs (AMD EPYC).", "r²SCAN+U single point, 5 runs (26 atoms, spin-polarised): from 17 s (18 k-points, light settings) to 2.1 min (108 k-points) on 4 vCPUs (Intel Xeon), summing to 5.0 min.", "r²SCAN+U single point, 15 runs: from 9 s (26 atoms, 60 k-points, light settings) to 4.0 min (52 atoms, 60 k-points, spin-polarised) on 16 vCPUs, summing to 13 min.", "r²SCAN+U search for the lowest filling of the orbitals, 2 runs (26 atoms, 12 k-points, spin-polarised, light settings): 24 to 36 s each on 4 vCPUs.", "r²SCAN+U relaxation, 4 runs (26 atoms): from 71 s (60 k-points, spin-polarised, 2 steps) to 5.2 min (30 k-points, spin-polarised, 10 steps) on 4 vCPUs, summing to 9.5 min.", "r²SCAN+U relaxation (26 atoms, 245 k-points, 2 steps): 30 s on 16 vCPUs (AMD EPYC).", "r²SCAN+U single point with band energies (26 atoms, 108 k-points, bands at 109 k-points, spin-polarised): 2.0 min on 16 vCPUs (Intel Xeon).", "r²SCAN+U single point with band energies (26 atoms, 108 k-points, bands at 36 k-points, spin-polarised): 2.2 min on 4 vCPUs (AMD EPYC).", "Together these used 5.3 vCPU-hours."]}}